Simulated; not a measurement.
{"material": "Au(001) on YPO₄(100) (zircon structure)", "family": "metal films on oxides and halides", "design": {"metal": "Au(001)", "substrate": "YPO4(100)"}, "interface": "Au(001) on YPO₄(100) (zircon structure)", "metal_structure": "fcc", "model": "A clean film on a clean face, at 0 K. It is strained to a common cell with at least six of its atoms to a layer, and never to a smaller one or a multiple of that, even where the two lattices match, so it usually meets the face at many different sites. The work of adhesion is the work to part them, or twice the metal's surface energy if that is less. The contact angle follows from it by the Young–Dupré equation.", "method": "r²SCAN+rVV10 with PAW at 450 eV, in the DFT code. The learned potential PET-MAD searched for the face's reconstruction and the film's placing, and DFT relaxed the lowest that it found, with the ceramic's lower half held and the film's outer layers rigid. There is no dipole correction. Each material's crystal and surface energy, and an insulator's band edges, were calculated once beforehand, and aren't among this design's timed runs.", "check_against_measurements": {"summary": "The work of adhesion was compared with published wetting, mostly read at second hand (Harding 1970, Ogino 1973, Li 1992, Gladkikh 2015, and others). Nearly all is of liquid drops, whose works were divided by 0.78, the median ratio of the liquids' measured tensions to the calculated surface energies. On 46 pairs, changes were 0.73 J/m² off, against 0.84 for predicting none, but changes of substrate alone were no better than predicting none, and Fe, Co and Ni on silica came out about 1 J/m² too low. So the least change is supported only for a change of metal. A single contact angle, fitted to all pairs, does better, at 0.60. Pairs that reacted in the laboratory were left out, though some are allowed here, such as Ti on MgO. The angle was not scored, and the height and the barrier are unchecked. Three pairs that were found later, on Y₂O₃ and BaTiO₃, were missed by 0.4 to 0.6 J/m², and leave those figures nearly as they are. Only 16 of the listed crystals were compared, so the rest are unchecked, as are films of Sb, Bi and compounds.", "properties": {"work of adhesion": {"bar": "missed, with an error in a change of 0.73 J/m² where at most 0.45 was allowed, and 73% of signs right where 80% were needed", "least_change_taken_as_resolved": "0.8 J/m²"}}, "failed": {"a work of adhesion's change between two substrates": "an error in a change of 0.68 J/m², against a bar of 0.45 and 0.60 for predicting no change"}}, "work_of_adhesion_J_per_m2": 0.69, "work_to_part_J_per_m2": 0.69, "work_to_part_before_sides_relax_J_per_m2": 0.79, "work_to_part_by_PET_MAD_J_per_m2": 0.28, "given_back_as_sides_relax_J_per_m2": {"film": 0.02, "ceramic": 0.08}, "contact_angle_degrees": 121, "metal_surface_energy_J_per_m2": 1.39, "ceramic_surface_energy_mean_of_both_faces_J_per_m2": 0.93, "first_layer_above_highest_ceramic_atom_angstrom": 2.19, "first_layer_to_nearest_ceramic_atom": {"Au–O": {"least_angstrom": 2.34, "mean_angstrom": 3.01, "film_atoms": 10, "film_atoms_near_the_least": 4, "near_means_within_angstrom": 0.35}, "Au–P": {"least_angstrom": 3.54, "mean_angstrom": 3.89, "film_atoms": 10, "film_atoms_near_the_least": 5, "near_means_within_angstrom": 0.35}, "Au–Y": {"least_angstrom": 3.36, "mean_angstrom": 3.86, "film_atoms": 10, "film_atoms_near_the_least": 5, "near_means_within_angstrom": 0.35}}, "in_the_top_angstrom_of_a_cell_of_the_bare_face": "2 O", "area_angstrom2": 82.8, "film_principal_strains": [0.038, -0.0513], "angle_as_laid_between_film_shortest_in_plane_bond_and_face_shortest_repeat_degrees": 0.0, "k_mesh": [4, 2, 1], "electron_barrier_with_HSE06_edges_eV": 4.3, "ceramic_HSE06_gap_on_its_mesh_eV": 7.91, "barrier_range_over_the_middle_atoms_eV": 0.11, "barrier_definition": "The bulk's HSE06 conduction edge, lined up on the electrostatic potential at the slab's middle atoms, less the slab's r²SCAN+rVV10 Fermi level. The range is the span of those atoms' line-ups. That span is between single sites of a thin, relaxed slab, and isn't the mean's error. In 173 test designs the innermost atoms alone moved the mean by at most about 0.25 eV.", "bulk_HSE06_and_r2SCAN_edges_seconds_on_16_CPUs": 46, "crystals": ["YPO₄ is indexed in I41/amd, with a = 6.876 Å, c = 6.019 Å, as DFT relaxed it. It started from the Crystallography Open Database's entry 1530427, which PET-MAD relaxed first."], "structure_relaxed_by_PET_MAD": {"cell_angstrom": [[6.019, 0.0, 0.0], [0.0, 13.753, 0.0], [0.0, 0.0, 28.778]], "elements": ["O", "O", "O", "O", "P", "P", "O", "O", "O", "O", "O", "O", "Y", "Y", "Y", "Y", "P", "P", "O", "O", "O", "O", "O", "O", "O", "O", "O", "O", "P", "P", "O", "O", "O", "O", "O", "O", "Y", "Y", "Y", "Y", "P", "P", "O", "O", "O", "O", "O", "O", "O", "O", "O", "O", "P", "P", "O", "O", "O", "O", "O", "O", "Y", "Y", "Y", "Y", "P", "P", "O", "O", "O", "O", "O", "O", "Au", "Au", "Au", "Au", "Au", "Au", "Au", "Au", "Au", "Au", "Au", "Au", "Au", "Au", "Au", "Au", "Au", "Au", "Au", "Au", "Au", "Au", "Au", "Au", "Au", "Au", "Au", "Au", "Au", "Au", "Au", "Au", "Au", "Au", "Au", "Au", "Au", "Au", "Au", "Au"], "positions_angstrom": [[3.521, 3.437, 5.5], [3.521, 10.314, 5.5], [4.0, -0.0, 5.5], [4.0, 6.876, 5.5], [4.531, 3.439, 6.621], [4.531, 10.315, 6.621], [1.987, 1.187, 6.608], [1.987, 8.064, 6.608], [5.536, 2.251, 6.607], [5.536, 9.127, 6.607], [5.535, 4.627, 6.606], [5.535, 11.503, 6.606], [1.598, 3.438, 6.745], [1.598, 10.315, 6.745], [5.924, 0.0, 6.743], [5.924, 6.877, 6.743], [2.992, 13.752, 6.622], [2.992, 6.876, 6.622], [1.987, 5.688, 6.609], [1.987, 12.565, 6.609], [3.885, 0.0, 7.91], [3.885, 6.876, 7.91], [3.639, 3.438, 7.911], [3.639, 10.314, 7.911], [0.538, 13.752, 8.936], [0.538, 6.876, 8.936], [0.966, 3.439, 8.935], [0.966, 10.316, 8.935], [1.505, 0.0, 10.14], [1.505, 6.876, 10.14], [5.06, 4.644, 10.14], [5.06, 11.52, 10.14], [2.463, 5.671, 10.14], [2.463, 12.547, 10.14], [2.463, 1.206, 10.14], [2.463, 8.082, 10.14], [4.514, 0.0, 10.14], [4.514, 6.876, 10.14], [3.009, 3.438, 10.14], [3.009, 10.315, 10.14], [0.0, 3.438, 10.14], [0.0, 10.315, 10.14], [5.06, 2.233, 10.14], [5.06, 9.109, 10.14], [0.96, 3.439, 11.356], [0.959, 10.313, 11.358], [0.544, 13.754, 11.355], [0.545, 6.876, 11.358], [3.592, 3.438, 12.37], [3.593, 10.302, 12.378], [3.931, 13.752, 12.364], [3.926, 6.876, 12.385], [4.539, 3.432, 13.592], [4.539, 10.314, 13.603], [2.005, 1.192, 13.598], [2.004, 8.067, 13.631], [5.517, 2.235, 13.602], [5.519, 9.118, 13.625], [5.516, 4.628, 13.61], [5.518, 11.511, 13.607], [1.549, 3.433, 13.578], [1.553, 10.309, 13.588], [5.974, 13.75, 13.578], [5.968, 6.872, 13.591], [2.981, 13.748, 13.582], [2.986, 6.87, 13.616], [2.002, 5.675, 13.624], [2.003, 12.552, 13.591], [3.968, -0.009, 14.747], [3.967, 6.868, 14.786], [3.552, 3.429, 14.757], [3.555, 10.323, 14.771], [6.737, 22.15, 16.936], [6.746, 19.402, 16.941], [6.835, 16.649, 16.916], [6.66, 13.901, 16.913], [6.8, 24.901, 16.928], [9.733, 22.159, 17.108], [9.754, 19.403, 17.103], [9.896, 16.648, 17.072], [9.598, 13.909, 17.076], [9.832, 24.914, 17.077], [8.237, 23.533, 19.104], [8.215, 20.777, 19.118], [8.258, 18.021, 19.091], [8.231, 15.282, 19.107], [8.217, 12.522, 19.111], [5.28, 23.532, 19.112], [5.266, 20.783, 19.109], [5.293, 18.032, 19.118], [5.252, 15.274, 19.098], [5.24, 12.534, 19.09], [6.745, 22.16, 21.228], [6.745, 19.409, 21.228], [6.745, 16.658, 21.228], [6.745, 13.908, 21.228], [6.745, 24.91, 21.228], [9.755, 22.16, 21.228], [9.755, 19.409, 21.228], [9.755, 16.658, 21.228], [9.755, 13.908, 21.228], [9.755, 24.91, 21.228], [8.25, 23.535, 23.278], [8.25, 20.784, 23.278], [8.25, 18.034, 23.278], [8.25, 15.283, 23.278], [8.25, 12.533, 23.278], [5.24, 23.535, 23.278], [5.24, 20.784, 23.278], [5.24, 18.034, 23.278], [5.24, 15.283, 23.278], [5.24, 12.533, 23.278]]}, "structure_relaxed_by_DFT": {"cell_angstrom": [[6.019, 0.0, 0.0], [0.0, 13.753, 0.0], [0.0, 0.0, 28.778]], "elements": ["O", "O", "O", "O", "P", "P", "O", "O", "O", "O", "O", "O", "Y", "Y", "Y", "Y", "P", "P", "O", "O", "O", "O", "O", "O", "O", "O", "O", "O", "P", "P", "O", "O", "O", "O", "O", "O", "Y", "Y", "Y", "Y", "P", "P", "O", "O", "O", "O", "O", "O", "O", "O", "O", "O", "P", "P", "O", "O", "O", "O", "O", "O", "Y", "Y", "Y", "Y", "P", "P", "O", "O", "O", "O", "O", "O", "Au", "Au", "Au", "Au", "Au", "Au", "Au", "Au", "Au", "Au", "Au", "Au", "Au", "Au", "Au", "Au", "Au", "Au", "Au", "Au", "Au", "Au", "Au", "Au", "Au", "Au", "Au", "Au", "Au", "Au", "Au", "Au", "Au", "Au", "Au", "Au", "Au", "Au", "Au", "Au"], "positions_angstrom": [[3.521, 3.437, 5.5], [3.521, 10.314, 5.5], [4.0, -0.0, 5.5], [4.0, 6.876, 5.5], [4.531, 3.439, 6.621], [4.531, 10.315, 6.621], [1.987, 1.187, 6.608], [1.987, 8.064, 6.608], [5.536, 2.251, 6.607], [5.536, 9.127, 6.607], [5.535, 4.627, 6.606], [5.535, 11.503, 6.606], [1.598, 3.438, 6.745], [1.598, 10.315, 6.745], [5.924, 0.0, 6.743], [5.924, 6.877, 6.743], [2.992, 13.752, 6.622], [2.992, 6.876, 6.622], [1.987, 5.688, 6.609], [1.987, 12.565, 6.609], [3.885, 0.0, 7.91], [3.885, 6.876, 7.91], [3.639, 3.438, 7.911], [3.639, 10.314, 7.911], [0.538, 13.752, 8.936], [0.538, 6.876, 8.936], [0.966, 3.439, 8.935], [0.966, 10.316, 8.935], [1.505, 0.0, 10.14], [1.505, 6.876, 10.14], [5.06, 4.644, 10.14], [5.06, 11.52, 10.14], [2.463, 5.671, 10.14], [2.463, 12.547, 10.14], [2.463, 1.206, 10.14], [2.463, 8.082, 10.14], [4.514, 0.0, 10.14], [4.514, 6.876, 10.14], [3.009, 3.438, 10.14], [3.009, 10.315, 10.14], [0.0, 3.438, 10.14], [0.0, 10.315, 10.14], [5.06, 2.233, 10.14], [5.06, 9.109, 10.14], [0.963, 3.438, 11.348], [0.963, 10.314, 11.349], [0.541, 13.753, 11.347], [0.541, 6.877, 11.349], [3.59, 3.445, 12.35], [3.589, 10.309, 12.356], [3.931, 13.751, 12.346], [3.929, 6.879, 12.362], [4.536, 3.438, 13.574], [4.536, 10.317, 13.58], [2.006, 1.199, 13.58], [2.004, 8.073, 13.602], [5.513, 2.241, 13.583], [5.513, 9.119, 13.599], [5.514, 4.635, 13.592], [5.515, 11.513, 13.586], [1.548, 3.439, 13.593], [1.55, 10.314, 13.599], [5.972, 13.753, 13.59], [5.965, 6.876, 13.6], [2.981, 13.754, 13.567], [2.984, 6.876, 13.589], [2.003, 5.68, 13.596], [2.006, 12.556, 13.584], [3.969, 0.002, 14.729], [3.959, 6.872, 14.762], [3.551, 3.436, 14.738], [3.555, 10.323, 14.749], [6.759, 22.159, 16.876], [6.74, 19.41, 16.867], [6.778, 16.66, 16.867], [6.711, 13.905, 16.862], [6.778, 24.906, 16.863], [9.764, 22.151, 17.049], [9.749, 19.396, 17.036], [9.816, 16.644, 17.037], [9.673, 13.897, 17.039], [9.797, 24.905, 17.03], [8.24, 23.53, 19.019], [8.225, 20.777, 19.027], [8.241, 18.028, 19.014], [8.232, 15.284, 19.02], [8.226, 12.522, 19.026], [5.279, 23.53, 19.027], [5.269, 20.778, 19.023], [5.275, 18.03, 19.025], [5.256, 15.272, 19.016], [5.252, 12.528, 19.01], [6.749, 22.155, 21.099], [6.749, 19.405, 21.099], [6.749, 16.654, 21.099], [6.749, 13.904, 21.099], [6.749, 24.906, 21.099], [9.758, 22.155, 21.099], [9.758, 19.405, 21.099], [9.758, 16.654, 21.099], [9.758, 13.904, 21.099], [9.758, 24.906, 21.099], [8.253, 23.531, 23.149], [8.253, 20.78, 23.149], [8.253, 18.03, 23.149], [8.253, 15.279, 23.149], [8.253, 12.528, 23.149], [5.244, 23.531, 23.149], [5.244, 20.78, 23.149], [5.244, 18.03, 23.149], [5.244, 15.279, 23.149], [5.244, 12.528, 23.149]]}, "run_times": ["search of a film's placings with PET-MAD (112 atoms): 55 s on 16 vCPUs (Intel Xeon).", "r²SCAN+rVV10 relaxation of a slab, 5 runs (40 to 112 atoms): 40 to 151 s each on 16 vCPUs (AMD EPYC, Intel Xeon).", "r²SCAN+rVV10 levels of a slab (112 atoms): 57 s on 16 vCPUs (AMD EPYC)."]}